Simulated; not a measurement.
{"formula": "BaAg2SnTeS3", "space_group": "P1", "property": "effective masses", "method": {"name": "r²SCAN+rVV10 without spin–orbit coupling or phonons, as the bare bands' conductivity masses, averaged over each edge's carriers at 300 K", "program": "The DFT code and BoltzTraP2 26.3.1", "known_error": "In our tests against HSE06 with spin–orbit coupling, r²SCAN's mean masses were 8% off for the electrons of 12 semiconductors and 13% off for the holes of nine, which were mostly too light."}, "notes": ["A carrier's mass is the harmonic mean over directions.", "The distance to the next band is the least at one k-point, among the states within 0.1 eV of the edge.", "Coordinates of k are in the reciprocal axes of the conventional cell.", "The remaining notes are on the crystal's structure and ground state.", "r²SCAN+rVV10 puts Cu's and Ag's filled d levels too high, so such a compound's gap is typically 0.6 to 1.1 eV too narrow, and can close."], "structure": {"cell": {"a": 6.389, "b": 6.461, "c": 6.669, "alpha": 112.55, "beta": 114.4, "gamma": 99.25}, "sites": [["Ag", "1a", 0, 0, 0], ["Ag", "1a", 0.3959, 0.3337, 0.018], ["Ba", "1a", 0.2113, 0.6538, 0.5408], ["Sn", "1a", 0.661, 0.1116, 0.4729], ["Te", "1a", 0.0372, 0.5102, 0.9189], ["S", "1a", 0.2908, 0.143, 0.4709], ["S", "1a", 0.6545, 0.1035, 0.1055], ["S", "1a", 0.7195, 0.7677, 0.5132]], "relaxed_in": "r²SCAN+rVV10", "starting_structure": "a calculated one from the Open Quantum Materials Database"}, "values": {"electron_mass_mₑ": 0.3, "electron_masses_by_direction_mₑ": {"at 6° from [101]": 0.22, "at 5° from [011]": 0.31, "at 5° from [110]": 0.46}, "electron_density_of_states_mass_mₑ": 0.31, "effective_density_of_conduction_states_at_300_K_per_cm3": 4.2e+18, "conduction_bottom_at": "Γ", "distance_to_the_next_conduction_band_eV": 1.17, "hole_mass_mₑ": 0.47, "hole_masses_by_direction_mₑ": {"at 13° from the normal to the ab plane": 0.3, "at 18° from [1−11]": 0.5, "at 22° from [10−1]": 0.92}, "hole_density_of_states_mass_mₑ": 0.5, "effective_density_of_valence_states_at_300_K_per_cm3": 8.9e+18, "valence_top_at": "zone-boundary point k = (0.5, 0.5, −0.5)", "distance_to_the_next_valence_band_eV": 1.39}, "ground_state": {"method": "r²SCAN+rVV10", "program": "dft", "energy_above_hull_meV_per_atom": 56, "magnetic_order": "none"}, "run_times": {"this_property": ["r²SCAN+rVV10 single point with band energies, 5 runs (8 atoms, 5×5×5 k-mesh): from 14 s (bands at 128 k-points) to 28 s (bands at 285 k-points) on 16 vCPUs (AMD EPYC), summing to 99 s.", "BoltzTraP2, band interpolation and Boltzmann transport (8 atoms, 2 bands, 649 irreducible k-points): 9 s on 4 vCPUs (Intel Xeon).", "Together these used 27 vCPU-minutes."]}}